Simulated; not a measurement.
{"formula": "TlAgTe2", "space_group": "I-4m2", "property": "relaxed structure and ground state", "method": {"name": "r²SCAN-L", "program": "VASP 6.6.1", "in_general": "The crystal is relaxed with density functional theory in VASP, a plane-wave PAW code, using r²SCAN-L, a meta-GGA functional that takes the density's Laplacian in place of the orbitals' kinetic energy, with spin. DFT starts from a learned potential's guess (PET-MAD or PET-OMat) where that lies near the starting structure, and from the starting structure too where the guess goes far. A few collinear magnetic orders are tried wherever a moment survives, and the relaxation keeps the starting symmetry unless such an order lowers it. All this is at 0 K, for perfectly ordered crystals, without zero-point energy, spin–orbit coupling, a Hubbard U or long-range dispersion forces. VASP gives the energies, forces and stresses, and our own optimiser moves the atoms and the cell, with the stress corrected for the finite cutoff. With moments it converges badly in VASP at these settings. In our tests on 16 small magnets a tenth of its runs failed, and only four crystals had a result after four or more hours on 16 CPUs. Four elements that it doesn't take here converged in it to energies that seem too low by over 0.1 eV per atom, and a compound could do the same.", "caveats": ["In our tests this functional took one or more elements, which it isn't run on, to energies that seem too low by over 0.1 eV per atom. A compound could do the same."]}, "caution": "Some of these results are doubtful; see the notes after them.", "values": {"volume_Å3_per_atom": 30.75, "density_g_per_cm3": 7.66, "formation_energy_eV_per_atom": -0.058, "band_gap_eV": 0.0, "magnetic_order": "none"}, "structure": {"cell": {"a": 3.627, "c": 18.706}, "sites": [["Tl", "2a", 0, 0, 0], ["Ag", "2c", 0, 0.5, 0.25], ["Te", "4e", 0, 0, 0.3651]], "relaxed_in": "r²SCAN-L", "starting_structure": "a calculated one from the Materials Project", "before_relaxation": {"space_group": "I-4m2", "cell": {"a": 3.569, "c": 19.01}, "sites": [["Tl", "2a", 0, 0, 0], ["Ag", "2c", 0, 0.5, 0.25], ["Te", "4e", 0, 0, 0.3653]]}}, "notes_on_the_results": {"notes": ["Relaxed TlAgTe₂: space group I-4m2, 4 atoms in the primitive cell, 30.75 Å³ per atom, 7.66 g/cm³", "Neighbours: Tl has 8 Te at 3.60 Å and 4 Tl at 3.63 Å [distorted TlTe₈ cube]. Ag has 4 Te at 2.81 Å and 4 Ag at 3.63 Å. Te has 2 Ag at 2.81 Å (80° apart) and 4 Tl at 3.60 Å.", "Formation energy: −0.058 eV per atom, from hcp Tl (space group P6_3/mmc), fcc Ag (space group Fm-3m) and trigonal Te (space group P3_121).", "Magnetism: no moments. No lower state came from starting with parallel spins.", "Band gap (r²SCAN-L): none, so it is a metal. The density of states at the Fermi level, averaged over about 0.1 eV, is 0.44 per eV per atom."], "on_the_method": {"caveats": ["This structure dates from 1964 and is doubtful: its published cell changes greatly when it is relaxed."]}}, "run_times": {"this_calculation": ["The learned potential PET-MAD, first guess at the structure, which DFT may not use (4 atoms): 10 s on 4 vCPUs (AMD EPYC).", "VASP, r²SCAN-L single point, 3 runs (4 atoms, light settings): from 50 s (49 k-points, spin-polarised) to 2.6 min (243 k-points, spin-polarised) on 4 vCPUs, summing to 4.8 min.", "The learned potential PET-OMat, finite-difference Hessian to precondition DFT's relaxation, 2 runs (4 atoms): 7 to 9 s each on 4 vCPUs (AMD EPYC).", "VASP, r²SCAN-L relaxation, 2 runs (4 atoms): 14 min (243 k-points, 5 steps) and 27 min (1,125 k-points, 7 steps) on 16 vCPUs.", "VASP, r²SCAN-L single point with band energies (4 atoms, 512 k-points, bands at 87 k-points): 88 s on 16 vCPUs (Intel Xeon).", "Together these used 12 vCPU-hours."]}}